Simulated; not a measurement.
{"formula": "BiAuCl6", "space_group": "P-1", "property": "electric field gradients and quadrupole couplings", "method": {"name": "r²SCAN+rVV10", "program": "dft", "known_error": "These runs use's own PAW data, which differ from the ground state's."}, "notes": ["Spin–orbit coupling is left out, which can move the gradients at and beside Bi and Au. In our tests it moved some heavy elements' by next to nothing, and Bi's in Bi₂Se₃ by over half.", "The remaining notes are on the crystal's structure and ground state.", "In our tests on compounds of Rh, Ir, Pd, Pt or Au with oxygen or a halogen, the gap in r²SCAN+rVV10 was typically 30 to 50% narrower than HSE06's, which may itself be too wide."], "caution": "Some of these results are doubtful; see the notes after them.", "values": {"sites": {"Bi1": {"Vzz_1e21_V_per_m2": 15.4, "asymmetry": 0.38, "Vzz_axis": "at 81° to its shortest bond (to Cl)", "isotope": "209Bi", "quadrupole_coupling_size_MHz": 158, "highest_NQR_line_MHz": 26.0}, "Bi2": {"Vzz_1e21_V_per_m2": -12.1, "asymmetry": 0.7, "Vzz_axis": "at 43° to its shortest bond (to Cl)", "isotope": "209Bi", "quadrupole_coupling_size_MHz": 124, "highest_NQR_line_MHz": 19.8}, "Au1": {"Vzz_1e21_V_per_m2": -2.06, "asymmetry": 0.91, "isotope": "197Au", "quadrupole_coupling_size_MHz": 27.2, "highest_NQR_line_MHz": 15.4}, "Au2": {"Vzz_1e21_V_per_m2": -2.41, "asymmetry": 0.79, "isotope": "197Au", "quadrupole_coupling_size_MHz": 31.9, "highest_NQR_line_MHz": 17.5}, "Au3": {"Vzz_1e21_V_per_m2": -1.98, "asymmetry": 0.83, "isotope": "197Au", "quadrupole_coupling_size_MHz": 26.1, "highest_NQR_line_MHz": 14.5}, "Cl1": {"Vzz_1e21_V_per_m2": -10.3, "asymmetry": 0.89, "isotope": "35Cl", "quadrupole_coupling_size_MHz": 20.3, "highest_NQR_line_MHz": 11.4}, "Cl2": {"Vzz_1e21_V_per_m2": 23.9, "asymmetry": 0.55, "isotope": "35Cl", "quadrupole_coupling_size_MHz": 47.2, "highest_NQR_line_MHz": 24.8}, "Cl3": {"Vzz_1e21_V_per_m2": 26.3, "asymmetry": 0.41, "isotope": "35Cl", "quadrupole_coupling_size_MHz": 52.0, "highest_NQR_line_MHz": 26.7}, "Cl4": {"Vzz_1e21_V_per_m2": 11.4, "asymmetry": 0.97, "isotope": "35Cl", "quadrupole_coupling_size_MHz": 22.5, "highest_NQR_line_MHz": 12.9}, "Cl5": {"Vzz_1e21_V_per_m2": 25.2, "asymmetry": 0.44, "isotope": "35Cl", "quadrupole_coupling_size_MHz": 49.8, "highest_NQR_line_MHz": 25.7}, "Cl6": {"Vzz_1e21_V_per_m2": 27.2, "asymmetry": 0.33, "isotope": "35Cl", "quadrupole_coupling_size_MHz": 53.7, "highest_NQR_line_MHz": 27.4}, "Cl7": {"Vzz_1e21_V_per_m2": 28.4, "asymmetry": 0.27, "isotope": "35Cl", "quadrupole_coupling_size_MHz": 56.1, "highest_NQR_line_MHz": 28.4}, "Cl8": {"Vzz_1e21_V_per_m2": -10.2, "asymmetry": 0.81, "isotope": "35Cl", "quadrupole_coupling_size_MHz": 20.1, "highest_NQR_line_MHz": 11.1}, "Cl9": {"Vzz_1e21_V_per_m2": 26.6, "asymmetry": 0.25, "isotope": "35Cl", "quadrupole_coupling_size_MHz": 52.5, "highest_NQR_line_MHz": 26.5}, "Cl10": {"Vzz_1e21_V_per_m2": 25.6, "asymmetry": 0.42, "isotope": "35Cl", "quadrupole_coupling_size_MHz": 50.6, "highest_NQR_line_MHz": 26.0}, "Cl11": {"Vzz_1e21_V_per_m2": 27.2, "asymmetry": 0.24, "isotope": "35Cl", "quadrupole_coupling_size_MHz": 53.7, "highest_NQR_line_MHz": 27.1}, "Cl12": {"Vzz_1e21_V_per_m2": -10.9, "asymmetry": 0.76, "isotope": "35Cl", "quadrupole_coupling_size_MHz": 21.5, "highest_NQR_line_MHz": 11.7}}}, "structure": {"cell": {"a": 6.869, "b": 10.105, "c": 13.688, "alpha": 105.51, "beta": 94.56, "gamma": 109.81}, "sites": [["Bi", "2i", 0.0259, 0.6866, 0.1297], ["Bi", "2i", 0.4069, 0.0737, 0.3791], ["Au", "1a", 0, 0, 0], ["Au", "1h", 0.5, 0.5, 0.5], ["Au", "2i", 0.2987, 0.6358, 0.7672], ["Cl", "2i", 0.0114, 0.942, 0.2754], ["Cl", "2i", 0.0472, 0.4661, 0.2176], ["Cl", "2i", 0.2249, 0.2857, 0.4896], ["Cl", "2i", 0.2427, 0.9522, 0.5146], ["Cl", "2i", 0.246, 0.9024, 0.0342], ["Cl", "2i", 0.2575, 0.1995, 0.9767], ["Cl", "2i", 0.2503, 0.8445, 0.7537], ["Cl", "2i", 0.2688, 0.5657, 0.0206], ["Cl", "2i", 0.2714, 0.6209, 0.4983], ["Cl", "2i", 0.342, 0.4218, 0.7739], ["Cl", "2i", 0.3564, 0.2619, 0.2473], ["Cl", "2i", 0.4086, 0.8145, 0.261]], "relaxed_in": "r²SCAN+rVV10", "starting_structure": "a measured one from the Crystallography Open Database"}, "ground_state": {"method": "r²SCAN+rVV10", "program": "dft", "energy_above_hull_meV_per_atom": 0, "magnetic_order": "none"}, "notes_on_the_results": {"notes": ["The gradients are for atoms at rest. Vzz is the tensor's principal value of largest size. A coupling is the size of eQVzz/h, for the isotope's tabulated quadrupole moment Q (Stone, IAEA, INDC(NDS)-0833, 2021, and for Bi arXiv:2503.19488). A site's number counts its element's sites in the structure's order.", "By Löwdin's projections in the DFT code, Bi1's p orbital along the axis of Vzz holds 0.58 electrons, and the two across it 0.61 each on average; Bi2's p orbital along the axis of Vzz holds 0.63 electrons, and the two across it 0.60 each on average. These counts move charge from anions to cations, so they compare only between sites with like neighbours, and to about 0.03 electron. In our tests an imbalance of under 0.2 electron followed the gradient poorly.", "The gradient at Au1, Au2 and Au3 is less sure than the known error says. Those of linear gold(I) were 11 to 38% too small, and those of square-planar gold(III) up to 1.9 mm/s off, most of all where the measured one is near zero.", "Where the asymmetry is near 1, Vzz's sign and axis say little."]}, "run_times": {"this_property": ["r²SCAN+rVV10 single point with electric field gradients (32 atoms, 60 k-points): 7.4 min on 4 vCPUs (Intel Xeon).", "r²SCAN+rVV10 single point (32 atoms, 60 k-points): 64 s on 16 vCPUs (AMD EPYC).", "Together these used 47 vCPU-minutes."]}}